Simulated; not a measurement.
{"formula": "NbW2", "space_group": "I4/mmm", "property": "optical response and colour of a metal", "method": {"name": "r²SCAN", "program": "dft", "known_error": "In our tests on 21 metals, its reflectance near 633 nm missed the measured one by 4 percentage points in the median, but by 19 to 28 in copper, TiN and AuAl₂, and in an earlier test by 38 in VN."}, "notes": ["The spectrum is that of independent particles, without local fields or spin–orbit coupling. The free electrons' damping isn't calculated, but taken as 0.1 eV. The transitions between bands are smeared by 0.1 eV, and their lifetimes, which would smooth peaks and dips, are left out.", "A reflectance is a flat surface's at normal incidence, and the colour is that of its mirror reflection in daylight. They and ε are means over polarisations. The film is free-standing and has that mean ε, and the sunlight is AM1.5G. The sphere is far smaller than the wavelength, and a value for a range is a mean over photon energy.", "The lowest plasmon is taken as the first energy at which ε₁ rises through zero with an ε₂ under 2, or under 5 if that zero is sharp. The strongest peak of energy loss can lie far higher. Over 8 eV ε₁ often grazes zero, so the plasmon can be many eV wide, and another zero could have counted. Its energy hasn't been tested against measurement."], "values": {"unscreened_plasma_energy_of_free_electrons_eV": 6.87, "least_unscreened_plasma_energy_over_polarisations_eV": 6.43, "polarisation_of_plasmon_and_onset": "none, as they are those of the mean ε", "lowest_plasmon_eV": 15.02, "interband_onset_eV": null, "reflectance_percent": {"450 nm": 53, "550 nm": 55, "633 nm": 59, "650 nm": 59}, "permittivity_at_633_nm": {"ε1": -2.5, "ε2": 24}, "interband_ε2": {"0.5 eV": 53, "0.75 eV": 49, "1 eV": 38, "1.25 eV": 33, "1.5 eV": 30, "2 eV": 23, "3 eV": 21, "5 eV": 24}, "plasmonic_quality_−ε1/ε2_at_633_nm": 0.1, "colour_CIELAB": {"L*": 79, "a*": 2, "b*": 2, "C*": 3}, "sunlight_absorbed_by_an_opaque_piece_percent": 36, "daylight_through_a_10_nm_film_percent": 20, "width_of_hyperbolic_range_eV": 0.0, "absorption_of_a_small_sphere_in_water_um2_per_um3": {"400 to 700 nm": 11, "700 to 1350 nm": 4.1}, "mean_interband_ε2_from_800_to_2500_nm": 41}, "structure": {"cell": {"a": 3.202, "c": 9.661}, "sites": [["Nb", "2a", 0, 0, 0], ["W", "4e", 0, 0, 0.3296]], "relaxed_in": "r²SCAN", "starting_structure": "a calculated one from the Alexandria database"}, "ground_state": {"method": "r²SCAN", "program": "dft", "energy_above_hull_meV_per_atom": 1, "magnetic_order": "none"}, "notes_on_the_results": {"notes": ["The free electrons' plasma energy is 6.87 eV (7.1 across c and 6.4 along c). The mean ε₁ first rises through zero at 2.22 eV, but with an ε₂ of 22 that is too damped to count as a plasmon. The lowest zero that is sharp, or has little loss, is the plasmon at 15.02 eV.", "Up to 8 eV, the mean ε₂ of the transitions between bands has a local peak of 28 at 5.2 eV. It is already over 1 at 0.3 eV, the lowest energy that is looked at, so no onset is given. A clear window, in which it stays under 1 just above the plasmon, is looked for only where the plasmon lies under 5 eV.", "Between 0.5 and 5 eV, a small sphere of it in water absorbs with its most prominent peak at 3.71 eV, where its cross-section for each volume is 24 μm² per μm³ and ε is 1.4 + 15i for the polarisation that absorbs most. The sphere's plasmon needs ε₁ near −3.5 and a small ε₂.", "From 2.19 eV to 2.33 eV, ε₁ is negative for one polarisation and positive for another. But to count as hyperbolic it has to be larger in size than ε₂ in both, and no such range is 0.05 eV wide. Within that stretch it comes nearest at 2.24 eV, where ε is 0.68 + 21i across c and −0.64 + 23i along c."]}, "run_times": {"this_property": ["r²SCAN single point with independent-particle optics (3 atoms, 1,200 k-points, 300-point k-mesh for the optics, 53 bands, k·p interpolation between the k-points): 29 s on 4 vCPUs (AMD EPYC)."]}}